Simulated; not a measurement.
{"step": "BN(CH3)2* → N(CH3)2* + B*", "face": "Mo(111)", "about": "Part of a network of reactions for the thermal atomic layer deposition of Mo on itself. The slab was cut from the crystal at rev-vdW-DF2's lattice (a = 3.149 Å), and is 9.7 Å thick, with its lowest 50% of atoms held. In rev-vdW-DF2 its surface energy is 8% above that of the lowest face that was tried, (110). In rev-vdW-DF2's tests of this slab with Cl, CO and an adatom, a finer k-mesh than the energies' moved an energy of adsorption by up to 0.03 eV (1.5%), a wider cell (where the site was the same) by 0.010 eV (0.6%), and more held layers by 0.06 eV (3.7%), where the percentages are of those energies' mean size.", "method": "Plane-wave PAW DFT in our DFT code. rev-vdW-DF2 made the structures and vibrations, from starts that learned potentials proposed, and r²SCAN+rVV10, optB88-vdW and RPBE are single points on those structures. optB88-vdW is close kin to rev-vdW-DF2, so their agreement shows little, and RPBE has no dispersion, so it binds large fragments too weakly. A star marks what is adsorbed. Each fragment is alone in its cell on a clean face, where a film that grows is crowded and rough. Energies are electronic, with no zero-point energy unless they say so. The slab is Mo84, with its lowest 42 atoms held, in a cell of 1.20 nm² by 27.5 Å, with a dipole correction. Its k-mesh is 2×2 shifted for structures and 3×3 shifted for energies, which are extrapolated from a Gaussian smearing of 0.2 eV. Each energy had a search for lower electronic states. rev-vdW-DF2's also tested for a magnet, and the other methods have spin only where it found one. Wavenumbers are with the slab held still, so by the reduced mass the stretch of a bond to one of its atoms is too low, by up to about half where that atom is much the lighter. Reactants and products are each at their lowest found, and apart, from runs that aren't among those timed here. Atoms count as bonded within 1.22 times the sum of their covalent radii plus 0.1 Å, and hollows of different stacking aren't told apart.", "search": "The learned potential PET-MAD began 18 scans and 40 guesses with the bonds half made, and refined the lowest, which it also tried at 24 other places. Another learned potential climbed from 32 copies of the lowest tops. DFT tried 2 of the lowest paths, and a lower one may exist. Moves between sites and conformers are taken to be faster than the step. One calculator jumped between all these structures, which is the likely cause of any warning on its trajectory's energy.", "known_errors": ["Against 15 barriers of small molecules on Ru, Rh, Ir and NiAl, derived from measurements (three are those of functionals that match molecular beams, one of them RPBE), the mean absolute error was 0.41 eV (46% of the mean size) in rev-vdW-DF2, 0.50 (55%) in r²SCAN+rVV10, 0.35 (39%) in optB88-vdW and 0.16 (18%) in RPBE. On average rev-vdW-DF2 put the 7 from the gas 0.56 eV (77%) too low, the 5 splittings on the surface 0.29 eV (31%) too low and the 3 recombinations 0.28 eV (22%) too high. In rev-vdW-DF2, 29 differences between them of over 0.2 eV (0.87 on average) were 58% off, and 86% had the right sign. So rev-vdW-DF2 missed our pass mark (0.2 eV and 25%, with differences under 50% off and 85% right in sign). RPBE met it. Trends between faces are barely tested. No measured case had a halogen, a precursor or a large ligand, or was on Mo or a silicide.", "A random 162 steps were searched again on PET-MAD alone, about three times as hard and from another seed. In rev-vdW-DF2 its top was over 0.1 eV lower (about 14% of a typical barrier) in 24, and that much higher in 11. Only 10 of the lower ones were converged saddles that lead to the products, and those were at most 0.5 eV lower.", "As a test of the program alone, VASP made r²SCAN+rVV10 single points on the same structures for 1099 steps of smaller fragments without spin. Its barriers differed from our DFT code's by a mean 0.004 eV (0.6% of their mean size), and by at most 0.03."], "outcome": "The top is a saddle that was converged on DFT's forces, with a negative curvature along its mode. DFT relaxations from its two sides gave the structures before and after it. Those could stop at 0.05 eV/Å, so either may be a shelf and no true minimum.", "top_above_the_reactants_eV": {"rev-vdW-DF2": 1.1, "r²SCAN+rVV10": 1.11, "optB88-vdW": 1.09, "RPBE": 0.99, "range": "0.12 eV, 11% of their mean size (0.02 eV without RPBE)"}, "reaction_energy_eV": {"rev-vdW-DF2": 0.27, "r²SCAN+rVV10": 0.11, "optB88-vdW": 0.26, "RPBE": 0.34, "range": "0.23 eV, 94% of their mean size (0.16 eV without RPBE)", "signs": "agree"}, "rates": {"about": "By transition-state theory, at kT/h over the highest in free energy of the top and the two sides, with no tunnelling, diffusion or count of equivalent paths. Where two fragments meet, a constant is per site, and is to be multiplied by both coverages. The adsorbate's atoms vibrate harmonically on a rigid slab, with imaginary modes and those under 50 cm⁻¹ raised to that, which understates the entropy of what is loosely bound.", "°C": [200, 300, 400], "forward": {"rev-vdW-DF2_zero_point_change_to_the_top_eV": -0.07, "rev-vdW-DF2_prefactor_over_the_top_at_300_°C_per_s": "1.3e+13", "log10_rate_constant_per_s": {"rev-vdW-DF2": [2.1, 4.1, 5.5], "r²SCAN+rVV10": [1.9, 3.9, 5.3], "optB88-vdW": [2.2, 4.2, 5.5], "RPBE": [3.2, 5.0, 6.2], "range": [1.3, 1.1, 0.9], "range_without_RPBE": [0.3, 0.3, 0.2]}}, "backward": {"rev-vdW-DF2_zero_point_change_to_the_top_eV": 0.02, "rev-vdW-DF2_prefactor_over_the_top_at_300_°C_per_s": "2.1e+12", "log10_rate_constant_per_s": {"rev-vdW-DF2": [3.3, 4.9, 6.0], "r²SCAN+rVV10": [1.4, 3.3, 4.6], "optB88-vdW": [3.3, 4.9, 6.0], "RPBE": [5.1, 6.3, 7.2], "range": [3.7, 3.0, 2.6], "range_without_RPBE": [1.9, 1.6, 1.4]}}}, "in_rev-vdW-DF2": {"apart": {"BN(CH3)2*": "B to 4 Mo; N to 1 Mo", "B*": "B to 7 Mo", "N(CH3)2*": "N to 2 Mo"}, "along_the_path": {"before": {"eV_against_the_top_on_the_structures_mesh": -1.09, "parting_B1–N2_Å": 1.49, "bonded": "B to 4 Mo; N to 1 Mo"}, "top": {"eV_against_the_top_on_the_structures_mesh": 0.0, "parting_B1–N2_Å": 2.27, "bonded": "B to 4 Mo; N to 1 Mo"}, "after": {"eV_against_the_top_on_the_structures_mesh": -1.02, "parting_B1–N2_Å": 4.24, "bonded": "B to 6 Mo; N to 2 Mo"}}, "at_the_top": {"bonds_to_the_slab_Å": {"B1–Mo(s)": [2.19, 2.2, 2.33, 2.33], "N2–Mo(s)": [2.03]}, "own_bonds_Å": {"N2–C3": 1.46, "N2–C7": 1.45}, "bader_charge_e": -0.95, "bader_charges_e": {"B1": -0.56, "N2": -1.06, "C3": 0.3, "C7": 0.34}, "work_function_eV": {"clean": 4.27, "with_it": 3.88}, "d_band_centre_of_the_bonded_atoms_when_clean_eV": -0.17, "largest_move_of_a_slab_atom_Å": 0.24, "wavenumbers_cm-1": "233i 72 79 123 172 227 253 268 297 417 469 498 895 1019 1049 1091 1135 1214 1370 1391 1398 1409 1421 1438 2858 2866 2923 2924 2927 2949", "structure_Å": "B1 0.00 0.00 0.51; N2 1.57 0.55 2.05; C3 1.86 -0.63 2.86; H4 0.93 -1.11 3.22; H5 2.41 -1.38 2.27; H6 2.49 -0.36 3.73; C7 0.93 1.60 2.82; H8 0.69 2.46 2.16; H9 1.61 1.96 3.61; H10 -0.01 1.24 3.30; Mo(s) -0.08 0.64 -1.58; Mo(s) 0.77 -1.84 -0.71; Mo(s) 2.29 0.22 0.19; Mo(s) -1.73 -1.28 0.05"}}, "notes_on_the_results": {"doubts": ["The minimum just after the top lies 0.20 eV below the products apart, so the way back from there is that much higher."]}, "run_times": ["a search for a fragment's poses with the learned potential PET-MAD (94 atoms): 672 s on 16 vCPUs (Intel Xeon).", "a search for a step's saddles with the learned potential PET-MAD (94 atoms): 660 s on 16 vCPUs (Intel Xeon).", "rev-vdW-DF2 search for a saddle and its ends in our DFT code, with the learned potential PET-MAD choosing the steps (94 atoms): 3,277 s on 16 vCPUs (Intel Xeon).", "rev-vdW-DF2 relaxation of a slab in our DFT code (84 atoms): 71 s on 16 vCPUs (Intel Xeon).", "rev-vdW-DF2 single point on a slab in our DFT code, with a search for lower electronic states, 3 runs (84 to 94 atoms): 73 to 1,918 s each on 16 vCPUs (AMD EPYC, Intel Xeon).", "r²SCAN+rVV10 single point on a slab in our DFT code, with a search for lower electronic states, 2 runs (84 to 94 atoms): 220 to 235 s each on 16 vCPUs (AMD EPYC).", "optB88-vdW single point on a slab in our DFT code, with a search for lower electronic states, 2 runs (84 to 94 atoms): 70 to 82 s each on 16 vCPUs (AMD EPYC).", "RPBE single point on a slab in our DFT code, with a search for lower electronic states, 2 runs (84 to 94 atoms): 80 to 144 s each on 16 vCPUs (AMD EPYC, Intel Xeon).", "searches for saddles and their ends with a learned potential, and not DFT (94 atoms): 54 s on one shared H100.", "rev-vdW-DF2 force constants of an adsorbate by finite differences in our DFT code, 2 runs (94 atoms): 1,032 to 1,486 s each on 16 vCPUs (AMD EPYC, Intel Xeon)."]}